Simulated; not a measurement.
{"formula": "Ti2Rh2SbAs", "space_group": "Pm", "property": "point defect", "of": {"defect": "S on As's site", "site": ["As", "1b", 0.1212, 0.5, 0.8745]}, "method": {"name": "HSE06 supercell at one k-point, with the atoms held where r²SCAN left them after a search in PBEsol, and corrected for its size", "program": "VASP 6.6.1, with our DFT code for the band gap and the permittivities, and pydefect 0.10.1 for the correction"}, "notes": ["Only the nearest neighbours are listed, so longer bonds may be left out."], "caution": "Some of these results are doubtful; see the notes after them.", "structure": {"cell": {"a": 10.365, "b": 4.228, "c": 10.377, "beta": 109.5}, "sites": [["Ti", "1a", 0, 0, 0], ["Ti", "1a", 0.242, 0, 0.7521], ["Ti", "1a", 0.4932, 0, 0.4865], ["Ti", "1a", 0.7484, 0, 0.2462], ["Ti", "1b", 0.1203, 0.5, 0.363], ["Ti", "1b", 0.3678, 0.5, 0.1224], ["Ti", "1b", 0.6268, 0.5, 0.8768], ["Ti", "1b", 0.8684, 0.5, 0.6208], ["Rh", "1a", 0.2417, 0, 0.9986], ["Rh", "1a", 0.4967, 0, 0.7472], ["Rh", "1a", 0.7386, 0, 0.4892], ["Rh", "1a", 0.9984, 0, 0.2416], ["Rh", "1b", 0.1186, 0.5, 0.6287], ["Rh", "1b", 0.3684, 0.5, 0.3623], ["Rh", "1b", 0.6286, 0.5, 0.1279], ["Rh", "1b", 0.8779, 0.5, 0.8781], ["Sb", "1a", 0.4963, 0, 0.9988], ["Sb", "1a", 0.7474, 0, 0.7461], ["Sb", "1a", 0.9955, 0, 0.4949], ["Sb", "1b", 0.3691, 0.5, 0.6189], ["As", "1a", 0.2455, 0, 0.2447], ["As", "1b", 0.1212, 0.5, 0.8745], ["As", "1b", 0.6196, 0.5, 0.3692], ["As", "1b", 0.8733, 0.5, 0.1222]], "relaxed_in": "r²SCAN", "starting_structure": "a calculated one from the Open Quantum Materials Database"}, "values": {"host_band_gap_eV": 1.5, "stable_charges": [1, 0], "transition_levels": [{"charges": "+1/0", "above_valence_band_eV": 1.24, "below_conduction_band_eV": 0.26}]}, "ground_state": {"method": "r²SCAN", "program": "our DFT code", "energy_above_hull_meV_per_atom": 18, "magnetic_order": "none"}, "notes_on_the_results": {"notes": ["Charges from +1 to −1 were calculated, in a supercell of 72 atoms whose images lie 10.4 Å apart. There, at one mean-value k-point, away from Γ, VASP relaxed twelve defect structures with PBEsol, and then, with r²SCAN, the best at each charge that the defect held. A relaxation stops, often at its first step in the second functional, once it is predicted to gain under 4 meV more in the first or 8 meV in the second, and that gain is counted. One that runs out of steps may have up to 50 meV left. The size correction (after Kumagai and Oba) uses a static permittivity of 25 to 26 by axis. Of three sites it is on the one that is lowest at a charge of +1, by 0.01 and 0.03 eV in PBEsol. Its other charges were started only there, and on another site its levels may differ. Of the four sites that As has, only three were calculated.", "VASP then ran HSE06 on two of the defect's structures and on the perfect cell, with the atoms held. Those are the states that were stable in r²SCAN or might become so, and the hybrid hasn't tested any other charge. The valence-band top is the perfect cell's highest level, moved by r²SCAN's step from its k-point to the true top, and the gap of 1.5 eV is HSE06's by our DFT code. These values leave out spin–orbit coupling, which narrows the ground state's gap by 0.04 eV.", "As the Fermi level rises through the gap, the defect's charge goes from +1 to 0. (+1/0) lies 1.24 eV above the valence-band top and 0.26 eV below the conduction-band bottom. No negative state was found to be stable in the gap.", "Counting from the valence-band top, the study from r²SCAN's energies, in the same gap, has (+1/0) shallow, about 0.014 eV from the conduction-band bottom by a hydrogen-like model.", "At a charge of +1, it has 4 Rh at 2.48 to 2.52 Å and 6 Ti at 2.97 to 3.06 Å, where As had 4 Rh at 2.53 to 2.57 Å and 6 Ti at 2.95 to 3.03 Å. At a charge of 0, with one unpaired electron and 66% of the atoms' spin on one Ti, it has 4 Rh at 2.48 to 2.53 Å and 6 Ti at 2.96 to 3.06 Å, where As had 4 Rh at 2.53 to 2.57 Å and 6 Ti at 2.95 to 3.03 Å.", "At a charge of 0, HSE06 leaves a force of 1.0 eV/Å, net of any in the perfect cell, on an atom, so that state might gain up to some tenths of an eV by relaxing.", "At a charge of −1 the extra electrons spread widely from each of the search's usual starting structures that settled in PBEsol, whose conduction band lies too low. So four distorted starting structures were relaxed again at a k-point where that band lies 0.30 eV higher. None gave a settled structure with those electrons localised in the gap. A DX centre isn't ruled out.", "The remaining notes are on the crystal's structure and ground state.", "Without spin–orbit coupling, a narrow gap in r²SCAN of a compound of Sb, Te, Hg or Tl can be too wide as well as too narrow."], "on_the_method": {"known_error": "Twenty donors' levels were 0.13 eV from measured ones on average, but the eight deeper than 0.1 eV were 0.3 off and the worst 1.2."}}, "run_times": {"this_property": ["Our DFT code, r²SCAN single point (24 atoms, 24 k-points): 48 s on 4 vCPUs (Intel Xeon).", "Our DFT code, HSE06 single point with band energies (24 atoms, 48 k-points, bands at 3 k-points): 10 min on 32 vCPUs (Intel Xeon).", "Our DFT code, r²SCAN single point with band energies (24 atoms, 48 k-points, bands at 4 k-points): 10 s on 16 vCPUs (AMD EPYC).", "Our DFT code, r²SCAN DFPT Γ-point phonons, permittivity and Born charges with their ground state (24 atoms, 60 k-points, further k-points of its own for the field's response): 14 min on 16 vCPUs (Intel Xeon).", "pydefect, finite-size charge corrections, 12 runs: 2 to 3 s each on 4 vCPUs, summing to 28 s.", "Its runs, timed or not, include those on the perfect crystal, and the semilocal search for the defect's structures."]}}